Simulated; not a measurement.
{"formula": "K2CrO4", "space_group": "Pnma", "property": "the optical frequencies, with the atoms that move in each", "method": {"name": "lattice dynamics at Γ, starting from the crystal as relaxed in HSEsol", "program": "our DFT code", "run_in": "HSEsol", "as_run": ["Our DFT code calculated the vibrations at Γ by perturbation theory in HSEsol, for the relaxed crystal. The force constants come from a coarser k-mesh than usual, and are corrected by the change that r²SCAN shows between the two."], "in_general": "The harmonic frequencies at the zone centre of the primitive cell are calculated in the ground state's own method and magnetic order, for a metal or an insulator. They leave out the longitudinal shift, anharmonicity and the rest of the zone, so they can't show that a crystal is stable. Against 15 or more crystals' measurements, r²SCAN's and HSE06's highest frequency was typically 2 or 3% off, more if soft. Our DFT code gives the force constants, or VASP the forces on displaced atoms, from which our own scripts take them. The scripts impose the crystal's symmetry and the acoustic sum rule, and find the modes."}, "notes": ["Our DFT code calculated the vibrations at Γ by perturbation theory in HSEsol, for the relaxed crystal. The force constants come from a coarser k-mesh than usual, and are corrected by the change that r²SCAN shows between the two."], "caution": "Some of these results are doubtful; see the notes after them.", "structure": {"cell": {"a": 7.573, "b": 5.83, "c": 10.304}, "sites": [["K", "4c", 0.0094, 0.25, 0.1994], ["K", "4c", 0.3353, 0.25, 0.9192], ["Cr", "4c", 0.2732, 0.25, 0.5788], ["O", "4c", 0.1985, 0.25, 0.4308], ["O", "4c", 0.4861, 0.25, 0.5784], ["O", "8d", 0.2006, 0.0232, 0.6522]], "relaxed_in": "HSEsol", "starting_structure": "a measured one from the Crystallography Open Database"}, "values": {"lowest_optical_vibration_at_Γ_in_cm⁻¹": -18, "highest_vibration_at_Γ_without_the_longitudinal_shift_in_cm⁻¹": 1013}, "notes_on_the_results": {"notes": ["Optical vibrations at Γ in cm⁻¹, each with the element that has the largest share of its kinetic energy: 18i (56% O), 32 (59% O), 34 (81% O), 48 (91% O), 50 (58% O), 56 (41% K), 57 (69% O), 65 (63% K), 65 (62% O), 72 (57% O), 80 (79% K), 84 (×2, 57% O), 86 (52% K), 90 (63% K), 90 (70% K), 94 (58% K), 97 (48% O), 103 (57% O), 105 (64% K), 108 (89% O), 109 (40% O), 109 (57% K), 109 (55% K), 110 (57% O), 112 (68% K), 117 (46% O), 117 (57% O), 119 (75% K), 119 (62% O), 128 (57% K), 134 (88% K), 136 (64% K), 138 (50% K), 140 (71% K), 141 (58% K), 141 (59% K), 145 (74% K), 152 (75% K), 157 (75% K), 159 (67% K), 161 (79% K), 166 (60% K), 175 (87% K), 175 (92% K), 362 (100% O), 364 (99% O), 367 (99% O), 368 (100% O), 369 (100% O), 373 (100% O), 373 (99% O), 379 (100% O), 407 (76% O), 409 (76% O), 411 (77% O), 412 (76% O), 412 (78% O), 413 (78% O), 415 (78% O), 420 (78% O), 424 (78% O), 425 (80% O), 427 (81% O), 430 (78% O), 935 (67% O), 946 (73% O), 950 (66% O), 950 (66% O), 951 (66% O), 952 (77% O), 953 (85% O), 953 (65% O), 963 (98% O), 964 (90% O), 966 (90% O), 971 (81% O), 983 (66% O), 988 (70% O), 1001 (66% O), 1013 (69% O). In a polar crystal these are the transverse frequencies.", "The lowest frequency is too near zero to tell whether the crystal would distort, since for such a vibration a real one under 27 cm⁻¹ can't be told from an imaginary one.", "By site, the lowest vibration's kinetic energy is 37% O2, 19% O3, 18% K2, 13% Cr and 13% K1.", "With an imaginary vibration, no element's frequency in step with its copies is given, nor the root mean square of all."], "on_the_method": {"caveats": ["The lowest frequency is too near zero to tell whether the crystal would distort, since for such a vibration a real one under 27 cm⁻¹ can't be told from an imaginary one."]}}, "run_times": {"this_calculation": ["Our DFT code, HSEsol DFPT Γ-point phonons with their ground state (28 atoms, 12 k-points): 22 min on 32 vCPUs (AMD EPYC).", "Our DFT code, r²SCAN DFPT Γ-point phonons with their ground state, 2 runs (28 atoms): 8.6 min (12 k-points) and 18 min (24 k-points) on 16 vCPUs (AMD EPYC).", "Together these used 19 vCPU-hours."]}}